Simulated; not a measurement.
{"formula": "Y3MgRhPt2Zn2", "space_group": "Amm2", "property": "plasma frequency and Fermi velocity", "method": {"name": "r²SCAN", "program": "The DFT code and BoltzTraP2 26.3.1", "known_error": "In our tests on 28 metals, its plasma frequencies missed the measured ones by 13% in the median and were mostly too high, most of all in the magnets Fe and FeSn, at 1.7 and 2.6 times the measured."}, "notes": ["BoltzTraP2 interpolated the bands from 501 irreducible k-points. The sums over the Fermi surface are at 300 K, without spin–orbit coupling. The plasma frequency is Drude's, unscreened. All electrons are taken to have one mean free path λ, which isn't calculated. Correlations that make electrons heavier are left out."], "values": {"plasma_frequency_eV": 3.24, "rms_fermi_velocity_1e5_m_per_s": 4.0, "resistivity_times_mean_free_path_1e-16_ohm_m2": 20.1, "lowest_plasma_frequency_eV": 2.8, "highest_plasma_frequency_eV": 3.87, "resistivity_times_mean_free_path_along_best_axis_1e-16_ohm_m2": 13.3, "resistivity_times_mean_free_path_along_worst_axis_1e-16_ohm_m2": 28.5}, "structure": {"cell": {"a": 3.882, "b": 12.635, "c": 7.282}, "sites": [["Y", "2a", 0, 0, 0], ["Y", "4d", 0, 0.2119, 0.4142], ["Mg", "2b", 0.5, 0, 0.3777], ["Rh", "2a", 0, 0, 0.6278], ["Pt", "4e", 0.5, 0.1625, 0.1198], ["Zn", "4e", 0.5, 0.125, 0.7285]], "relaxed_in": "r²SCAN", "starting_structure": "a calculated one from the Open Quantum Materials Database"}, "ground_state": {"method": "r²SCAN", "program": "dft", "energy_above_hull_meV_per_atom": 8, "magnetic_order": "none"}, "notes_on_the_results": {"notes": ["The plasma frequency is 3.87 eV along a, 2.96 along b and 2.80 along c, with a root mean square of 3.24. On their own k-mesh, these sums have 0.50 states per eV and atom at the Fermi level.", "The resistivity times λ is 13.3 × 10⁻¹⁶ Ω m² along a, 25.8 along b and 28.5 along c, with a harmonic mean of 20.1."]}, "run_times": {"this_property": ["r²SCAN single point with band energies (9 atoms, 240 k-points, bands at 80 k-points): 30 s on 4 vCPUs (AMD EPYC).", "r²SCAN single point with band energies, 4 runs (9 atoms, 240 k-points): from 14 s (bands at 210 k-points) to 26 s (bands at 320 k-points) on 16 vCPUs (AMD EPYC), summing to 86 s.", "BoltzTraP2, band interpolation and Boltzmann transport, 3 runs (9 atoms, 6 bands): from 5 s (80 irreducible k-points) to 7 s (210 irreducible k-points) on 4 vCPUs (AMD EPYC), summing to 17 s.", "Together these used 26 vCPU-minutes."]}}